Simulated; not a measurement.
{"formula": "La2MgO4", "space_group": "I4/mmm", "property": "large polarons", "method": {"name": "r²SCAN, by Fröhlich's model and Feynman's solution of it, from the band masses, the Born charges and the vibrations at Γ", "program": "dft", "known_error": "In our tests on six simple semiconductors and halides, the electrons' coupling lay within 20% of the value that follows from measurements in five (listed by Devreese, arXiv:cond-mat/0004497) and was half of it in CuCl (whose measured phonon we took from memory), and holes, edges of d or f bands and compounds of Pb, Bi or Po weren't tested."}, "notes": ["Masses are in electron masses, at the polar phonons' energy from each band edge, and α is the Fröhlich coupling. The model leaves out short-range forces, which can trap a carrier whatever its α.", "Here k is in the reciprocal vectors of the cell that is given.", "The remaining notes are on the crystal's structure and ground state.", "The gap in r²SCAN is typically 20 to 30% too narrow, by our tests."], "caution": "The crystal's structure or ground state is in some doubt; see the notes after the results.", "structure": {"cell": {"a": 3.892, "c": 12.539}, "sites": [["La", "4e", 0, 0, 0.363], ["Mg", "2a", 0, 0, 0], ["O", "4c", 0, 0.5, 0], ["O", "4e", 0, 0, 0.1773]], "relaxed_in": "r²SCAN", "starting_structure": "a calculated one from the Alexandria database"}, "values": {"electron_frohlich_coupling": 2.36, "electron_polaron_binding_meV": 140, "electron_polaron_mass_m_e": 0.92, "hole_frohlich_coupling": 5.47, "hole_polaron_binding_meV": 331, "hole_polaron_mass_m_e": null, "mean_longitudinal_polar_phonon_meV": 57}, "ground_state": {"method": "r²SCAN", "program": "dft", "energy_above_hull_meV_per_atom": 42, "magnetic_order": "none"}, "notes_on_the_results": {"notes": ["ε∞ is 4.52 and ε₀ is 45.5, and 1/ε∞ − 1/ε₀, as a mean over directions, is 0.199. The longitudinal polar modes that screen most lie between 38 and 89 meV.", "Electrons, at the zone-boundary point k = (0, 0, 1): the conductivity mass is 0.57, and α uses ⟨√m⟩² = 0.58. Summed over the polar modes, α is 2.36, and with a mean phonon of 58 meV the length √(ħ/2mω) is 10.7 Å. The polaron is bound by 140 meV, and its mass is 0.92.", "Holes, at a point near k = (0.11, 0.06, 0): the conductivity mass is 2.0, and α uses ⟨√m⟩² = 2.9. Summed over the polar modes, α is 5.47, and with a mean phonon of 56 meV the length √(ħ/2mω) is 4.9 Å. The polaron is bound by 331 meV, and its mass is 63. With the band's anisotropy, the coupling is taken to add to the polaron's mass as α = 7.98 would in a round band. By direction and band, the masses run from about 0.74 to 8.0 or more, so one mass stands for them only roughly. The polaron's mass counts as no value, since at so strong a coupling it rises steeply with any error in α, and the carrier may trap itself. Another valley at the zone-boundary point k = (0, 0, 1), 0.13 eV further from the gap, is left out.", "The remaining notes are on the crystal's structure and ground state.", "Another structure of this formula, one from the Materials Project in space group Cmce, lies 7 meV per atom below the crystal."]}, "run_times": {"this_property": ["r²SCAN DFPT Γ-point phonons, permittivity and Born charges with their ground state (7 atoms, 147 k-points, further k-points of its own for the field's response): 31 s on 4 vCPUs (AMD EPYC).", "r²SCAN single point with band energies, 5 runs (7 atoms, 100 k-points): from 5 s (bands at 1 k-point) to 12 s (bands at 197 k-points) on 4 vCPUs (AMD EPYC), summing to 36 s.", "Together these used 4.5 vCPU-minutes."]}}